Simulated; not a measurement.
{"formula": "La12InGe5", "space_group": "Immm", "property": "electric field gradients and quadrupole couplings", "method": {"name": "r²SCAN", "program": "dft", "known_error": "These runs use the DFT code's usual PAW data, as the ground state did."}, "notes": ["The gradients are for atoms at rest. Vzz is the tensor's principal value of largest size. A coupling is the size of eQVzz/h, for the isotope's tabulated quadrupole moment Q (Stone, IAEA, INDC(NDS)-0833, 2021). A site's number counts its element's sites in the structure's order.", "Spin–orbit coupling is left out, which can move the gradients at and beside In. In our tests it moved some heavy elements' by next to nothing, and Bi's in Bi₂Se₃ by over half.", "The gradients are those of the magnetic state, whose order, uneven filling of the orbitals or slight distortion can give a site a gradient or an asymmetry that the structure's symmetry forbids. Where it makes a site's atoms differ, the largest is given. An NQR line leaves out the hyperfine field of that order, which would split it."], "caution": "Some of these results are doubtful; see the notes after them.", "values": {"sites": {"La1": {"Vzz_1e21_V_per_m2": 14.0, "asymmetry": 0.54, "isotope": "139La", "quadrupole_coupling_size_MHz": 69.9, "highest_NQR_line_MHz": 14.5}, "La2": {"Vzz_1e21_V_per_m2": -9.7, "asymmetry": 0.8, "isotope": "139La", "quadrupole_coupling_size_MHz": 48.3, "highest_NQR_line_MHz": 9.65}, "La3": {"Vzz_1e21_V_per_m2": -10.3, "asymmetry": 0.5, "isotope": "139La", "quadrupole_coupling_size_MHz": 51.3, "highest_NQR_line_MHz": 10.7}, "In": {"Vzz_1e21_V_per_m2": -7.4, "asymmetry": 0.85, "Vzz_axis": "along c", "isotope": "115In", "quadrupole_coupling_size_MHz": 138, "highest_NQR_line_MHz": 21.6}, "Ge1": {"Vzz_1e21_V_per_m2": -4.88, "asymmetry": 0.84, "isotope": "73Ge", "quadrupole_coupling_size_MHz": 23.1, "highest_NQR_line_MHz": 3.63}, "Ge2": {"Vzz_1e21_V_per_m2": 10.0, "asymmetry": 0.15, "isotope": "73Ge", "quadrupole_coupling_size_MHz": 47.6, "highest_NQR_line_MHz": 7.91}, "Ge3": {"Vzz_1e21_V_per_m2": -6.93, "asymmetry": 0.91, "isotope": "73Ge", "quadrupole_coupling_size_MHz": 32.8, "highest_NQR_line_MHz": 5.08}}}, "structure": {"cell": {"a": 9.973, "b": 10.361, "c": 10.955}, "sites": [["La", "8l", 0, 0.1975, 0.2657], ["La", "8m", 0.2913, 0, 0.1787], ["La", "8n", 0.2337, 0.3197, 0], ["In", "2a", 0, 0, 0], ["Ge", "2c", 0.5, 0.5, 0], ["Ge", "4h", 0, 0.3738, 0.5], ["Ge", "4j", 0.5, 0, 0.3846]], "relaxed_in": "r²SCAN", "starting_structure": "a calculated one from the Alexandria database"}, "ground_state": {"method": "r²SCAN", "program": "dft", "energy_above_hull_meV_per_atom": 74, "magnetic_order": "antiferromagnetic", "kind_of_order_is_decided_in_this_method": false}, "notes_on_the_results": {"notes": ["By Löwdin's projections in the DFT code, In's p orbital along the axis of Vzz holds 0.90 electrons, and the two across it 0.86 each on average. These counts move charge from anions to cations, so they compare only between sites with like neighbours, and to about 0.03 electron. In our tests an imbalance of under 0.2 electron followed the gradient poorly.", "At La1, La2, La3, Ge1, Ge2 and Ge3, a coarser mesh of k-points may change the gradient by up to a quarter, or by 0.04 × 10²¹ V/m² where it is small.", "Where the asymmetry is near 1, Vzz's sign and axis say little.", "The remaining notes are on the crystal's structure and ground state.", "The magnetic order is undecided, since the lowest states are too close to rank with confidence. Only some starts reach its moments, and DFT often gives such a metal moments that the real one lacks, so this one's may not be real."]}, "run_times": {"this_property": ["r²SCAN single point with electric field gradients (18 atoms, 7×7×7 k-mesh, spin-polarised): 19 min on 16 vCPUs (Intel Xeon).", "r²SCAN single point with electric field gradients on a coarser k-mesh as a check (18 atoms, 192 k-points, spin-polarised): 8.6 min on 16 vCPUs (Intel Xeon).", "r²SCAN single point, 2 runs (18 atoms, 192 k-points, spin-polarised): 5.6 to 6.2 min each on 16 vCPUs.", "Together these used 10 vCPU-hours."]}}